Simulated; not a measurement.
{"formula": "InNbOCl4", "space_group": "C2", "property": "spin–orbit splittings at the band edges", "method": {"name": "r²SCAN with spin–orbit coupling", "program": "dft", "known_error": "In our tests on 11 semiconductors with no atom heavier than tellurium, r²SCAN's split-off energies were typically 5% under the measured ones (in Carrier and Wei, arXiv:cond-mat/0403409), while its gaps are usually too narrow, and its spin splittings have had only one test against measurement (Sakano et al., arXiv:1205.3005)."}, "notes": ["The bands, and so the gap, were made self-consistent with spin–orbit coupling, with no atom moved.", "Coordinates of k are in the reciprocal axes of the conventional cell.", "The remaining notes are on the crystal's structure and ground state.", "The gap of a halide in r²SCAN+rVV10 is typically 25 to 35% too narrow, by our tests."], "values": {"r²SCAN_gap_without_the_coupling_eV": 1.27, "r²SCAN_gap_with_the_coupling_eV": 1.26, "valence_top_at": "zone-boundary point k = (0, 0, 0.5)", "conduction_bottom_at": "near k = (0.04, 0.51, 0)", "valence_spin_splitting_meV": 0, "valence_spin_splitting_coefficient_α_eV_Å": "under 0.05", "conduction_spin_splitting_meV": 2}, "structure": {"cell": {"a": 12.034, "b": 3.962, "c": 7.314, "beta": 108.58}, "sites": [["In", "2a", 0, 0, 0], ["Nb", "2b", 0, 0.4936, 0.5], ["O", "2b", 0, 0.0482, 0.5], ["Cl", "4c", 0.1424, 0.5586, 0.337], ["Cl", "4c", 0.149, 0.5604, 0.8075]], "relaxed_in": "r²SCAN+rVV10", "starting_structure": "a calculated one from the Alexandria database"}, "ground_state": {"method": "r²SCAN+rVV10", "program": "dft", "energy_above_hull_meV_per_atom": 66, "magnetic_order": "none"}, "notes_on_the_results": {"notes": ["Without the coupling, neither edge is a threefold level that lies clear of the other bands, so no split-off energy is given.", "Spins at the valence edge: the band's two branches lie within 1 meV of each other. Near the zone-boundary point k = (0, 0, 0.5) they have no splitting that is linear in k, or one with a coefficient under 0.05 eV Å. The fit gives about 0.031, which is too small to be resolved here.", "Spins at the conduction edge: the band's two branches lie 1.9 meV apart. The edge is a valley away from the k-points at which time reversal makes them meet, so it has no linear coefficient."]}, "run_times": {"this_property": ["r²SCAN single point, 2 runs (7 atoms): 11 s (72 k-points) and 20 s (240 k-points) on 4 vCPUs (Intel Xeon).", "r²SCAN single point with band energies, 2 runs (7 atoms, 72 k-points): 19 s (bands at 38 k-points) and 34 s (bands at 138 k-points) on 4 vCPUs (Intel Xeon).", "r²SCAN+SOC single point with band energies (7 atoms, 72 k-points, with a search for the band edges over many further k-points): 25 s on 16 vCPUs (Intel Xeon).", "Together these used 12 vCPU-minutes."]}}